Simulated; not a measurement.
{"formula": "Sr2YAg5S6", "space_group": "C2/m", "property": "relaxed structure and formation energy", "method": {"name": "r²SCAN", "program": "dft", "known_error": "On compounds other than oxides and halides in our tests, it missed measured formation enthalpies by 0.06 eV per atom and volumes by 1.6% on average. Its competing phases and elements may have used any of our builds. Put on one zero, their energies agreed within 0.13 meV per atom in nine of ten, but about one magnetic run in fifty ended in another state."}, "notes": ["A learned potential took the relaxation's first steps, and DFT finished it. No distortion of lower symmetry was looked for, except any that an order of spins or orbitals brings, so the crystal may be unstable against one.", "The hull is built from a list of measured and predicted phases of these elements, in the same method. Most of those were relaxed by a learned potential and then loosely by DFT, which in a few left the potential's cell as it was.", "In our tests the cohesive energies of 22 transition metals missed by 0.4 eV per atom on average, and a compound carries its elements' errors in proportion.", "A label such as Ag1 counts that element's sites, in the structure's order.", "Our list of phases has no other structure of this formula, so none was compared.", "r²SCAN puts Cu's and Ag's filled d levels too high, so such a compound's gap is typically 0.6 to 1.1 eV too narrow, and can close."], "values": {"formation_energy_eV_per_atom": -1.215, "energy_above_hull_meV_per_atom": 0, "cohesive_energy_eV_per_atom": 4.06, "band_gap_eV": 1.68, "gap_is_direct": false, "least_direct_gap_eV": 1.73, "density_g_per_cm3": 5.34, "volume_Å3_per_atom": 22.13, "magnetic_order": "none", "dimensions_of_bonding": 3, "is_polar": false, "nearest_neighbours_Å": {"Ag–S": 2.38, "Y–S": 2.77, "Sr–S": 3.01}, "neighbours": {"Ag1": "2 S at 2.38 Å (180° apart) and 6 Ag (2 at 2.80 and 4 at 2.98 Å)", "Ag2": "4 S (2 at 2.57, 1 at 2.60 and 1 at 2.66 Å) and 1 Ag at 2.80 Å [AgS₄, with angles of 94, 104 and 123°]", "Ag3": "4 S (1 at 2.59, 2 at 2.66 and 1 at 2.82 Å) and 2 Ag at 2.98 Å [AgS₄, with angles of 83, 99, 103 and 129°]", "Sr": "7 S at 3.01 to 3.13 Å", "Y": "6 S (2 at 2.77 and 4 at 2.79 Å) [YS₆ octahedron, angles 86 to 94°]", "S1": "1 Ag at 2.60 Å, 2 Y at 2.79 Å and 3 Sr (1 at 3.09 and 2 at 3.13 Å)", "S2": "5 Ag (1 at 2.38, 3 at 2.66 and 1 at 2.82 Å) and 2 Sr at 3.08 Å", "S3": "3 Ag (2 at 2.57 and 1 at 2.59 Å), 1 Y at 2.77 Å and 2 Sr at 3.01 Å"}, "shortest_distances_of_other_pairs_Å": {"Ag–Y": 3.47, "Ag–Sr": 3.75}, "lowest_mixture_of_other_formulas": [{"formula": "Ag2S", "space_group": "Cmcm", "share_of_atoms": 0.536, "formation_energy_eV_per_atom": -0.125, "structure_is_from": "the Materials Project"}, {"formula": "SrY2S4", "space_group": "Pnma", "share_of_atoms": 0.25, "formation_energy_eV_per_atom": -2.462, "structure_is_from": "the Materials Project"}, {"formula": "SrS", "space_group": "Fm-3m", "share_of_atoms": 0.214, "formation_energy_eV_per_atom": -2.464, "structure_is_from": "the Materials Project"}], "energy_above_that_mixture_meV_per_atom": -4}, "structure": {"cell": {"a": 13.724, "b": 4.048, "c": 11.226, "beta": 96.6}, "sites": [["Ag", "2a", 0, 0, 0], ["Ag", "4i", 0.0122, 0, 0.2509], ["Ag", "4i", 0.3479, 0, 0.0415], ["Sr", "4i", 0.2568, 0, 0.6953], ["Y", "2d", 0, 0.5, 0.5], ["S", "4i", 0.1289, 0, 0.4504], ["S", "4i", 0.1579, 0, 0.1135], ["S", "4i", 0.3998, 0, 0.271]], "relaxed_in": "r²SCAN", "before_relaxation": {"source": "a calculated one, made by putting other elements into a structure from the Materials Project or the Crystallography Open Database and relaxing it with the learned potential PET-OMat", "space_group": "C2/m", "cell": {"a": 13.795, "b": 4.068, "c": 11.234, "beta": 96.21}, "sites": [["Ag", "2a", 0, 0, 0], ["Ag", "4i", 0.0124, 0, 0.2552], ["Ag", "4i", 0.3461, 0, 0.0407], ["Sr", "4i", 0.2559, 0, 0.6957], ["Y", "2d", 0, 0.5, 0.5], ["S", "4i", 0.1292, 0, 0.4513], ["S", "4i", 0.157, 0, 0.1134], ["S", "4i", 0.4, 0, 0.2706]]}}, "notes_on_the_results": {"notes": ["Through its 2 S, Ag1 shares corners with 8 Ag (Ag–S–Ag 67 to 131°) and 4 Sr. Through its 4 S, Ag2 shares edges with 3 Sr and 2 Y, and corners with 8 Ag (Ag–S–Ag 67 to 161°) and 3 Sr. Through its 4 S, Ag3 shares edges with 2 Ag and 3 Sr, and corners with 10 Ag (Ag–S–Ag 72 to 161°), 2 Sr and 1 Y. Through its 7 S, Sr shares faces with 2 Sr, edges with 6 Ag, 2 Sr and 3 Y, and corners with 7 Ag and 2 Y. Through its 6 S, Y shares edges with 4 Ag, 6 Sr and 2 Y, and corners with 2 Ag and 4 Sr.", "The formation energy is relative to fcc Ag, fcc Sr (ferromagnetic in r²SCAN, unlike the real metal; the moments lower that metal by about 8 meV per Sr atom), hcp Y (ferromagnetic in r²SCAN, unlike the real metal; the moments lower that metal by about 40 meV per Y atom) and orthorhombic S₈.", "The relaxed crystal is itself among the listed phases, one built by analogy with a form of Ba₂YAg₅S₆.", "No moments survive from a start with parallel spins.", "The band gap is indirect, from Γ to the zone-boundary point k = (1, 0, −0.5). The least direct gap lies at the zone-boundary point k = (1, 0, −0.5). Here k is in the reciprocal axes of the conventional cell."]}, "run_times": {"relaxation_and_ground_state": ["The learned potential PET-MAD, first guess at the structure, which DFT may not use (14 atoms): 9 s on 4 vCPUs (AMD EPYC).", "r²SCAN single point (14 atoms, 36 k-points, spin-polarised): 26 s on 4 vCPUs (AMD EPYC).", "r²SCAN single point (14 atoms, 144 k-points): 12 s on 16 vCPUs (AMD EPYC).", "r²SCAN relaxation (14 atoms, 36 k-points, 5 steps): 9 s on 16 vCPUs (AMD EPYC).", "r²SCAN single point with band energies (14 atoms, 36 k-points, bands at 78 k-points): 9 s on 16 vCPUs (AMD EPYC).", "r²SCAN single point with band energies, 2 runs (14 atoms, 36 k-points): 13 s (bands at 10 k-points) and 23 s (bands at 30 k-points) on 4 vCPUs (AMD EPYC).", "Together these used 13 vCPU-minutes."]}}